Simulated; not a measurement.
{"material": "amorphous La₅₀Ti₅₀", "nominal_atomic_percent": {"La": 50.0, "Ti": 50.0}, "how_its_cells_were_made": "The learned potential PET-MAD-S 1.6 cooled 6 melts of about 100 atoms (starting temperature 1400 to 1500 K) at 11 to 12 K/ps, with its pressure corrected to DFT's, to 45% of their starting temperature, and then to 300 K in a few ps. VASP, in r²SCAN at one k-point, without spin, then relaxed each glass's atoms and volume at 0 K. So fast a quench leaves more disorder than a real glass has, and the composition may really crystallise or unmix.", "caution": "Some of these results are doubtful; see the notes after them.", "cell": "Number 4 of 6. One cell's values scatter about the glass's.", "atoms_in_the_cell": {"La": 50, "Ti": 50}, "structure": {"method": "A learned potential's quench, relaxed in r²SCAN by VASP.", "cubic_cell_side_angstrom": 13.898, "positions_angstrom": {"La": [[9.28, 6.2, 0.53], [13.32, 7.03, 5.68], [2.83, 13.8, 9.9], [2.01, 1.45, 6.07], [0.13, 2.14, 2.67], [8.32, 9.85, 6.5], [12.79, 6.47, 12.71], [11.56, 9.09, 0.31], [5.11, 8.87, 5.49], [10.98, 7.99, 3.73], [10.54, 7.35, 7.51], [6.94, 5.8, 6.5], [5.38, 8.23, 0.6], [1.87, 8.35, 13.45], [13.67, 3.17, 11.02], [13.89, 13.05, 3.77], [7.31, 4.34, 9.54], [5.44, 1.68, 7.9], [2.0, 4.78, 4.94], [3.35, 12.58, 4.58], [0.94, 3.94, 0.15], [7.14, 10.08, 11.4], [7.44, 12.69, 8.88], [4.78, 11.39, 7.66], [9.48, 1.88, 8.16], [13.89, 6.37, 2.33], [6.39, 8.01, 8.87], [13.78, 6.23, 9.06], [6.36, 11.21, 3.06], [3.32, 7.51, 3.0], [2.55, 8.76, 8.43], [11.63, 10.78, 6.28], [0.11, 10.05, 2.19], [12.86, 0.75, 8.84], [0.85, 12.2, 7.41], [2.27, 3.17, 8.91], [8.31, 9.77, 0.49], [3.94, 10.57, 11.36], [9.4, 7.43, 11.06], [11.18, 0.76, 5.24], [1.34, 9.4, 5.2], [10.93, 4.48, 9.84], [7.7, 7.67, 3.6], [3.74, 5.81, 7.63], [8.02, 13.13, 5.44], [10.05, 4.46, 5.72], [10.32, 11.68, 2.84], [3.18, 11.07, 1.69], [11.23, 3.76, 2.64], [13.13, 3.59, 6.52]], "Ti": [[3.56, 4.58, 2.03], [2.17, 5.87, 10.99], [3.05, 3.25, 12.03], [9.49, 1.29, 13.62], [6.53, 6.24, 12.36], [3.4, 1.97, 3.24], [3.92, 2.32, 0.63], [13.3, 10.62, 12.46], [7.9, 4.52, 3.41], [5.94, 2.78, 2.59], [0.89, 8.61, 10.76], [10.06, 13.04, 10.91], [8.26, 12.75, 12.98], [5.05, 0.15, 2.03], [12.48, 1.18, 13.67], [5.22, 1.88, 11.0], [8.49, 1.76, 3.35], [10.43, 10.57, 11.81], [13.12, 13.16, 11.76], [5.89, 3.65, 12.98], [6.64, 1.04, 13.57], [5.76, 12.31, 0.08], [4.69, 4.86, 10.74], [2.19, 0.08, 1.22], [8.02, 1.2, 11.1], [7.9, 13.59, 1.68], [9.97, 10.14, 9.16], [10.26, 12.81, 8.18], [5.3, 5.5, 3.9], [5.73, 0.83, 4.6], [10.79, 1.75, 11.4], [10.87, 0.59, 1.95], [3.93, 5.69, 13.17], [7.42, 2.71, 5.55], [5.92, 13.24, 11.44], [1.75, 12.15, 12.79], [6.22, 5.28, 1.35], [13.52, 9.33, 8.36], [11.01, 12.67, 13.56], [11.21, 3.53, 13.39], [8.22, 3.27, 1.06], [13.59, 12.69, 0.53], [12.18, 11.45, 9.69], [4.22, 7.54, 11.21], [3.9, 0.24, 12.91], [0.89, 11.33, 10.22], [12.03, 8.81, 10.57], [4.76, 3.25, 5.3], [1.31, 0.92, 12.61], [8.75, 3.63, 12.28]]}}, "density": {"method": "The volume that VASP's r²SCAN gave after the learned potential's quench.", "known_error": "Against 31 measured amorphous metals it was 3% high on average, and its root-mean-square error in a change was 9%.", "g_per_cm3": 5.78}, "resistivity": {"method": "Calculated by the Kubo–Greenwood formula, in r²SCAN without spin, by our plane-wave PAW DFT code, at 500 eV on a shifted 3×3×3 mesh. The formula's delta function is broadened to a half-width of 0.1 eV at 1/e of its height. The conductivity is averaged over the axes. The structure is VASP's relaxed one, with no thermal motion, so the temperature enters only by the Fermi function. Spin–orbit coupling, localisation beyond the cell, and a real sample's impurities, voids and surfaces are left out.", "known_error": "It narrowly missed our bar on 93 measured amorphous metals with under 40% of Mn, Fe and Co. It was about 10% low on average, and the root-mean-square error of the logarithm was 26% (32% among films), against 53% for one constant. By a split made afterwards, the 71 that are based on transition metals give 21% against 28%, with 83% of clearly different pairs in the right order, where our bar is 85%. All ten that measure over 300 µΩ cm came out at 0.4 to 0.7 of that. Only one of the 93 held nitrogen, and none was a boride or phosphide of an early transition metal.", "cautions": ["Some of these results are doubtful; see the notes after them."], "at_300_k_microohm_cm": 164.0, "at_other_broadenings_microohm_cm": {"0.05 eV": 173.0, "0.2 eV": 154.0, "0.4 eV": 142.0}, "notes_on_the_results": {"cautions": ["In this cell, the program found no broadening at which the conductivity is level at 300 K.", "Among the checked alloys that were calculated at 100 to 200 µΩ cm, one constant did as well as this method (22%), so a small difference from another such alloy may not be real."]}}, "density_of_states": {"method": "Our sums over the same levels, in r²SCAN without spin, by our plane-wave PAW DFT code, each broadened by exp(−x²/s²) with s = 0.15 eV, and counting both spins.", "known_error": "It wasn't checked against measurements. A measured Sommerfeld coefficient is larger than the bare one, by the electrons' coupling to vibrations and spins.", "at_the_fermi_level_per_ev_and_atom": 1.2}, "notes_on_the_results": {"caution": ["Some or all of this alloy's cells have partly unmixed, into domains about as wide as a cell. So the values can depend on the cell's size, and needn't be a uniform glass's."]}, "run_times": ["r²SCAN ground state and Kubo–Greenwood sums in our DFT code (100 atoms): 851 s on 16 vCPUs (AMD EPYC)."]}